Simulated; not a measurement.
{"formula": "Ho2SiO4S", "space_group": "Pbcm", "property": "lattice thermal conductivity", "of": {"temperature_K": 600}, "method": {"name": "the phonons' Boltzmann equation with three-phonon, four-phonon and isotope scattering, and wave-like tunnelling between branches, on forces from r²SCAN", "program": "Our DFT code, phono3py 4.13 and FourPhonon 1.3, with our own scripts for the force constants", "known_error": "In our test of r²SCAN near 300 K on 44 crystals that are bonded in three dimensions, it lay typically 13% above single crystals' measured values and 50% above polycrystals', and one in ten was off by a factor of 2."}, "notes": ["The conductivity is a mean over directions, for the perfect lattice as it is at 0 K, whether or not that survives to this temperature.", "The force constants were fitted to the forces in 46 randomly displaced supercells, with Born charges found by perturbation theory in our DFT code with r²SCAN.", "The strongest bonds set the cubic forces' share, which says little of a loosely held atom.", "The carriers' medians are weighted by the heat that each mode carries, and that of the free path needn't be the product of the other two. These medians follow whichever modes still carry the heat, so more scattering can raise them.", "Branches are counted from the lowest at each wavevector.", "The phonons' mesh has 147 wavevectors, and a listed mode's share of the heat is that of all its equivalent wavevectors together. The modes nearest Γ also stand for the longer waves that the mesh misses, so their shares, and those of the lowest frequencies, depend on the mesh.", "Tunnelling between branches is in the conductivity, and is left out of the shares of the heat and of the medians.", "The 4f levels of Ho, which scatter phonons and hold heat in a real crystal, are left out.", "An element's sites are numbered in the order in which the structure lists them.", "Wavevectors q are in the reciprocal axes of the conventional cell.", "Our tests of these vibrations against measurement had no crystal with a partly filled 4f shell in the core.", "The remaining notes are on the crystal's structure and ground state.", "Ho is calculated as trivalent, with its 4f electrons held in the core, so their moment and levels are left out. Its PAW file is pslibrary's, regenerated with an added f projector that was set by agreement with VASP.", "The gap in r²SCAN is usually too narrow, but the 4f levels that are left out, above all Pr's and Tb's, can really lie inside a wide gap, and make the real one narrower still."], "structure": {"cell": {"a": 6.016, "b": 6.866, "c": 10.594}, "sites": [["Ho", "4c", 0.1129, 0.25, 0], ["Ho", "4d", 0.3482, 0.528, 0.25], ["Si", "4c", 0.6182, 0.25, 0], ["O", "8e", 0.2182, 0.5669, 0.0294], ["O", "8e", 0.455, 0.2395, 0.6224], ["S", "4d", 0.0384, 0.8295, 0.25]], "relaxed_in": "r²SCAN", "starting_structure": "a measured one from the Crystallography Open Database"}, "values": {"conductivity_W_per_m_K": 2.0, "conductivity_by_axis_W_per_m_K": {"a": 1.6, "b": 2.7, "c": 1.6}, "isotopically_pure_conductivity_W_per_m_K": 2.0, "conductivity_in_100_nm_grains_W_per_m_K": 1.7, "conductivity_by_axis_within_one_100_nm_grain_W_per_m_K": {"a": 1.4, "b": 2.4, "c": 1.4}, "frequency_below_which_heat_is_carried_in_100_nm_grains_cm-1": {"50%": 71, "90%": 342}, "percent_of_heat_by_the_lowest_three_branches_in_100_nm_grains": 48, "lattice_thermal_diffusivity_mm2_per_s": 0.71, "isochoric_heat_capacity_MJ_per_m3_K": 2.75, "heat_carriers": {"median_free_path_nm": 8.2, "median_speed_km_per_s": 2.4, "median_lifetime_ps": 3.9, "percent_of_heat_capacity_that_carries_half_the_heat": 1.0}, "frequency_below_which_heat_is_carried_cm-1": {"50%": 60, "90%": 308}, "percent_of_heat_by_frequency_cm-1": {"0 to 50": 41, "50 to 100": 27, "100 to 150": 13, "150 to 200": 5, "200 to 250": 2, "250 to 300": 2, "300 to 350": 2, "350 to 400": 1, "400 to 450": 1, "450 to 500": 2, "over 500": 4}, "percent_of_heat_by_branch": {"1": 23, "2": 21, "3": 11, "4": 3, "5": 2, "6": 1, "7 to 96": 39}, "modes_that_carry_the_most_heat": [{"branch": 3, "at": "q = (0, 1/7, 0)", "equivalent_wavevectors": 2, "frequency_cm-1": 41, "speed_km_per_s": 5.7, "lifetime_ps": 12, "percent_of_heat": 4.4}, {"branch": 2, "at": "q = (0, 1/7, 0)", "equivalent_wavevectors": 2, "frequency_cm-1": 23, "speed_km_per_s": 3.3, "lifetime_ps": 23, "percent_of_heat": 2.9}, {"branch": 3, "at": "q = (1/7, 1/7, 0)", "equivalent_wavevectors": 4, "frequency_cm-1": 55, "speed_km_per_s": 4.8, "lifetime_ps": 4.5, "percent_of_heat": 2.6}, {"branch": 1, "at": "q = (0, 1/7, 1/3)", "equivalent_wavevectors": 4, "frequency_cm-1": 37, "speed_km_per_s": 2.9, "lifetime_ps": 9.1, "percent_of_heat": 2.5}, {"branch": 2, "at": "q = (1/7, 0, 0)", "equivalent_wavevectors": 2, "frequency_cm-1": 26, "speed_km_per_s": 3.2, "lifetime_ps": 17, "percent_of_heat": 2.4}, {"branch": 1, "at": "q = (1/7, 1/7, 0)", "equivalent_wavevectors": 4, "frequency_cm-1": 30, "speed_km_per_s": 2.8, "lifetime_ps": 13, "percent_of_heat": 2.4}, {"branch": 1, "at": "q = (0, 1/7, 0)", "equivalent_wavevectors": 2, "frequency_cm-1": 21, "speed_km_per_s": 2.9, "lifetime_ps": 24, "percent_of_heat": 2.4}, {"branch": 1, "at": "q = (1/7, 1/7, 1/3)", "equivalent_wavevectors": 8, "frequency_cm-1": 44, "speed_km_per_s": 2.6, "lifetime_ps": 6.7, "percent_of_heat": 2.4}], "heat_capacity_weighted_anharmonic_linewidth_percent_of_frequency": 4.0, "cubic_forces_at_classical_thermal_displacements_percent_of_harmonic": 19, "four_phonon_percent_of_heat_carrying_phonons_scattering": 8, "tunnelling_percent_of_conductivity": 23}, "ground_state": {"method": "r²SCAN", "program": "our DFT code", "energy_above_hull_meV_per_atom": 0, "magnetic_order_without_4f_moments": "none"}, "notes_on_the_results": {"notes": ["The conductivity would be 7% higher without four-phonon scattering, and unchanged in the relaxation-time approximation.", "Our own correction for the longest sound waves, which phono3py's mesh samples poorly, gives 11% of the conductivity.", "The grains' walls are taken to scatter every phonon. The conductivity in grains includes 0.46 W/(m K) of tunnelling, which was calculated again with the walls' scattering added to the modes' widths. The values by axis within one grain include tunnelling.", "Tunnelling isn't calculated again for the mean values without four-phonon scattering and with one isotope of each element, but is held at 0.45 W/(m K).", "By the fitted force constants, the lowest optical mode at Γ is 64 cm⁻¹, moving the atoms mostly along b, with 84% of its kinetic energy on Ho (81% on Ho1); and the lowest mode of the waves that double the cell, at q = (0, 0, 1/2), is 45 cm⁻¹, moving the atoms mostly along a, with 78% of its kinetic energy on Ho (41% on Ho2 and 37% on Ho1) and 11% on O. A mode can be low because its atoms are heavy, so these shares needn't show which atom is held most loosely.", "A separate calculation of its harmonic spectrum, by frozen waves, found no imaginary mode at its own wavevectors."]}, "run_times": {"this_property": ["Drawing of randomly displaced supercells: 3 s on 4 vCPUs (AMD EPYC).", "Our DFT code, r²SCAN single point, 50 runs: from 6 s (96 atoms, 2 k-points) to 57 s (160 atoms, 6 k-points) on 16 vCPUs (AMD EPYC), summing to 18 min.", "Our DFT code, r²SCAN DFPT permittivity and Born charges with their ground state (32 atoms, 24 k-points, 192-point k-mesh for the field's response in a reduced basis): 4.0 min on 16 vCPUs (AMD EPYC).", "phono3py and FourPhonon, phonon Boltzmann transport with three-phonon scattering and randomly sampled four-phonon processes, after a fit of force constants to given forces (32 atoms, 147 three-phonon q-points): 6.8 min on 16 vCPUs (AMD EPYC).", "Together these used 7.7 vCPU-hours."]}}